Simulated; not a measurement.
{"series": "Knocking Mo, kicked with any ligands of its own, off bare Mo(110), along the normal, after a modification (1 in the cell, or 1.2 per nm²)", "what_changes": "the modifier, and with it the site", "about": "These values are gathered from the members' own records, and the series may have further members that aren't given here. A pair of members is compared in the methods that have both. The methods disagree on it if two put it in opposite orders, each by more than any stated margin, and it's otherwise too close to tell if one is within that margin. Signs are counted likewise. A percentage is null where the mean size is within the margin. Agreement between methods doesn't show that they're right.", "quantities": [{"quantity": "the least kick that takes it off, in eV", "methods_and_checks": ["Molecular dynamics in r²SCAN in VASP, on few k-points, with each threshold found to within 3%. Where surfaces are compared, each has one site, chosen for its few bonds to the host, and beside a foreign atom if any is. It needn't be the easiest site. A group's atoms all get the same velocity, and the threshold for a recoil of just one of them could be quite different. A sample was searched again in other functionals. Three thresholds in r²SCAN were checked against electron-beam damage. A threshold's largest part is the energy to free an atom, which was checked by 24 elements' cohesive energies, without zero-point or spin–orbit terms. In r²SCAN those are a mean of 0.36 eV (6%) off, and the differences between elements 0.51 eV (25%), of which 94% have the right sign. The three thresholds meet the marks that were set beforehand, but those differences miss theirs, of 20%, so a comparison between elemental solids is rough."], "members": [{"member": "added F: Mo from atom 50, with 11 bonds to F and Mo", "note": "It probably has to squeeze past another atom.", "r²SCAN": 8.0}, {"member": "added H: Mo from atom 48, with 11 bonds to H and Mo", "r²SCAN": 7.65}, {"member": "added N: Mo from atom 52, with 11 bonds to Mo and N", "r²SCAN": 9.39}, {"member": "added S: Mo from atom 32, with 11 bonds to Mo and S", "note": "It probably has to squeeze past another atom. Its own record lists doubts.", "r²SCAN": 7.55}]}, {"quantity": "the frozen removal energy, in eV", "methods_and_checks": ["In VASP, on few k-points. The energy to take the kicked atoms far away with every atom frozen, theirs and the slab's, as single points on the r²SCAN structure. The slab and the free atoms are each neutral, and each the lowest that a few starting spins led to. The other methods start from r²SCAN's electronic states, and only rVV10 has long-range dispersion. Nothing relaxes, so it's more than a desorption energy. It can't be measured."], "members": [{"member": "added F: Mo from atom 50, with 11 bonds to F and Mo", "r²SCAN": 7.0, "r²SCAN+rVV10": 7.41, "PBEsol": 8.63, "RPBE": 6.65}, {"member": "added H: Mo from atom 48, with 11 bonds to H and Mo", "r²SCAN": 7.38, "r²SCAN+rVV10": 7.77, "PBEsol": 9.02, "RPBE": 7.11}, {"member": "added N: Mo from atom 52, with 11 bonds to Mo and N", "r²SCAN": 7.16, "r²SCAN+rVV10": 7.56, "PBEsol": 8.77, "RPBE": 6.86}, {"member": "added S: Mo from atom 32, with 11 bonds to Mo and S", "note": "Its own record lists doubts.", "r²SCAN": 7.32, "r²SCAN+rVV10": 7.72, "PBEsol": 8.95, "RPBE": 7.05}], "agreement": {"margin": 0.1, "all methods": {"on_each_member's_sign": {"agree": 4, "disagree": 0}, "on_each_pair's_order": {"agree": 5, "disagree": 0, "too_close_to_tell": 1}}, "r²SCAN+rVV10 against r²SCAN": {"on_each_member's_sign": {"agree": 4, "disagree": 0}, "on_each_pair's_order": {"agree": 5, "disagree": 0, "too_close_to_tell": 1}, "mean_difference": 0.4, "mean_absolute_difference_as_percent_of_the_mean_size": 5.5, "mean_absolute_difference_in_changes_between_members_as_percent_of_their_mean_size": 4.6}, "PBEsol against r²SCAN": {"on_each_member's_sign": {"agree": 4, "disagree": 0}, "on_each_pair's_order": {"agree": 5, "disagree": 0, "too_close_to_tell": 1}, "mean_difference": 1.63, "mean_absolute_difference_as_percent_of_the_mean_size": 22.6, "mean_absolute_difference_in_changes_between_members_as_percent_of_their_mean_size": 6.9}, "RPBE against r²SCAN": {"on_each_member's_sign": {"agree": 4, "disagree": 0}, "on_each_pair's_order": {"agree": 5, "disagree": 0, "too_close_to_tell": 1}, "mean_difference": -0.297, "mean_absolute_difference_as_percent_of_the_mean_size": 4.1, "mean_absolute_difference_in_changes_between_members_as_percent_of_their_mean_size": 20.8}}}]}